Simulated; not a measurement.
{"formula": "BiI", "space_group": "C2/m", "property": "spin–orbit splittings at the band edges", "method": {"name": "r²SCAN with spin–orbit coupling", "program": "dft", "known_error": "In our tests on 11 semiconductors with no atom heavier than tellurium, r²SCAN's split-off energies were typically 5% under the measured ones (in Carrier and Wei, arXiv:cond-mat/0403409), while its gaps are usually too narrow, and its spin splittings have had only one test against measurement (Sakano et al., arXiv:1205.3005)."}, "notes": ["The bands, and so the gap, were made self-consistent with spin–orbit coupling, with no atom moved.", "The remaining notes are on the crystal's structure and ground state.", "Without spin–orbit coupling, the gap in r²SCAN+rVV10 of a compound of Pb, Bi or Po can be far wider than the real one, as it is in PbTe and Bi₂Te₃.", "With spin–orbit coupling a gap in r²SCAN+rVV10 is usually too narrow, so it needn't be nearer the real one than the gap without."], "values": {"r²SCAN_gap_without_the_coupling_eV": 0.94, "r²SCAN_gap_with_the_coupling_eV": 0.0}, "structure": {"cell": {"a": 14.649, "b": 4.369, "c": 20.163, "beta": 93.28}, "sites": [["Bi", "4i", -0.0003, 0, 0.1047], ["Bi", "4i", 0.0516, 0, 0.2538], ["Bi", "4i", 0.2595, 0, 0.6054], ["Bi", "4i", 0.3067, 0, 0.7551], ["I", "4i", 0.1047, 0, 0.4392], ["I", "4i", 0.3627, 0, 0.147], ["I", "4i", 0.3645, 0, 0.9405], ["I", "4i", 0.3835, 0, 0.3663]], "relaxed_in": "r²SCAN+rVV10", "starting_structure": "a measured one from the Crystallography Open Database"}, "measured": ["The measured band gap is about 0.17 eV, a direct gap, at 80 K, by angle-resolved photoemission, on a single crystal, taken here to be of the form with space group C2/m (Zhao et al., arXiv:2407.19375, 2024).", "A measured gap includes the effects of vibrations and of spin–orbit coupling, which usually narrow it, and an optical one is lower again by the exciton's binding. Where the gap is indirect, a value that isn't said to be direct or indirect may be the lowest direct gap."], "ground_state": {"method": "r²SCAN+rVV10", "program": "dft", "energy_above_hull_meV_per_atom": 13, "magnetic_order": "none"}, "notes_on_the_results": {"notes": ["With the coupling any gap is under 0.05 eV in this functional, so there are no band edges to tell of."]}, "run_times": {"this_property": ["r²SCAN single point (16 atoms, 24 k-points): 15 s on 4 vCPUs (Intel Xeon).", "r²SCAN single point (16 atoms, 80 k-points): 13 s on 16 vCPUs (AMD EPYC).", "r²SCAN single point with band energies, 2 runs (16 atoms, 48 k-points): 8 s (bands at 10 k-points) and 24 s (bands at 60 k-points) on 16 vCPUs (AMD EPYC).", "r²SCAN+SOC single point with band energies (16 atoms, 24 k-points, with a search for the band edges over many further k-points): 32 s on 16 vCPUs (AMD EPYC).", "Together these used 22 vCPU-minutes."]}}